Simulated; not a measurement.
{"formula": "Y2Mo3O12", "space_group": "Pba2", "property": "point defect", "of": {"defect": "Mo on Y's site", "site": ["Y", "4c", 0.1878, 0.5038, 0.4744]}, "method": {"name": "HSE06 supercell at one k-point, with the atoms held where r²SCAN left them after a search in PBEsol, and corrected for its size", "program": "VASP 6.6.1, with our DFT code for the band gap and the permittivities, and pydefect 0.10.1 for the correction"}, "notes": ["VASP then ran HSE06 on five of the defect's structures and on the perfect cell, with the atoms held. Those are the states that were stable in r²SCAN or might become so, with any other spin that lay lowest in PBEsol but that neither of the two could hold, and the hybrid hasn't tested any other charge. The valence-band top is the perfect cell's highest level, moved by r²SCAN's step from its k-point to the true top, and the gap of 5.0 eV is HSE06's by our DFT code.", "Where Mo has a partly filled d or f shell, its levels are less sure, since its structures and spins come from semilocal functionals, and a hybrid too can misplace such a shell.", "Each charge's spin was chosen at a k-point that splits degenerate levels, and in PBEsol unless another came close there, so a higher one may be the true one. Only the nearest neighbours are listed, so longer bonds may be left out.", "In such a compound of Mo, HSE06's gap may be too wide as well as too narrow, and the levels' depths err with it.", "The remaining notes are on the crystal's structure and ground state.", "A real form can lie above another if it is made at high pressure or temperature. DFT can also misrank two forms, as r²SCAN puts rutile above anatase, and hcp Co above bcc.", "In a wide-gap oxide of Ti, V, Nb, Ta, Mo or W, the gap in r²SCAN is typically 0 to 15% below the measured edge of absorption, by our tests."], "caution": "Some of these results are doubtful; see the notes after them.", "values": {"host_band_gap_eV": 5.03, "stable_charges": [3, 2, 1, 0], "transition_levels": [{"charges": "+3/+2", "above_valence_band_eV": 1.01, "below_conduction_band_eV": 4.02}, {"charges": "+2/+1", "above_valence_band_eV": 1.83, "below_conduction_band_eV": 3.2}, {"charges": "+1/0", "above_valence_band_eV": 3.3, "below_conduction_band_eV": 1.73}]}, "structure": {"cell": {"a": 10.319, "b": 10.353, "c": 10.601}, "sites": [["Y", "4c", 0.0067, 0.1876, 0], ["Y", "4c", 0.1878, 0.5038, 0.4744], ["Mo", "4c", 0.0026, 0.7937, 0.38], ["Mo", "4c", 0.205, 0.5119, 0.0936], ["Mo", "4c", 0.2422, 0.7563, 0.7368], ["O", "4c", 0.0065, 0.3726, 0.4284], ["O", "4c", 0.0224, 0.1951, 0.2166], ["O", "4c", 0.1188, 0.1168, 0.4566], ["O", "4c", 0.1141, 0.3854, 0.0278], ["O", "4c", 0.122, 0.8291, 0.8306], ["O", "4c", 0.1279, 0.9945, 0.0476], ["O", "4c", 0.1446, 0.1807, 0.837], ["O", "4c", 0.1546, 0.665, 0.0419], ["O", "4c", 0.1589, 0.8475, 0.4185], ["O", "4c", 0.1695, 0.6421, 0.6363], ["O", "4c", 0.1823, 0.3746, 0.6427], ["O", "4c", 0.1921, 0.5105, 0.2583]], "relaxed_in": "r²SCAN", "starting_structure": "a measured one from the Crystallography Open Database"}, "ground_state": {"method": "r²SCAN", "program": "our DFT code", "energy_above_hull_meV_per_atom": 7, "magnetic_order": "none"}, "notes_on_the_results": {"notes": ["Charges from +3 to −1 were calculated, in a supercell of 68 atoms whose images lie 10.3 Å apart. There, at one mean-value k-point, away from Γ, VASP relaxed 21 defect structures with PBEsol, and then, with r²SCAN, the best at each charge that the defect held. A relaxation stops, often at its first step in the second functional, once it is predicted to gain under 4 meV more in the first or 8 meV in the second, and that gain is counted. One that runs out of steps may have up to 50 meV left. The size correction (after Kumagai and Oba) uses a static permittivity of 8.2 to 8.4 by axis. Of two sites it is on the one that is lowest at a charge of +3, by 0.06 eV in PBEsol. Its other charges were started only there, and on another site its levels may differ.", "As the Fermi level rises through the gap, the defect's charge goes from +3 to +2, then +1, then 0. (+3/+2) lies 1.01 eV above the valence-band top and 4.02 eV below the conduction-band bottom. (+2/+1) lies 1.83 eV above the valence-band top and 3.20 eV below the conduction-band bottom. (+1/0) lies 3.30 eV above the valence-band top and 1.73 eV below the conduction-band bottom. No negative state was found to be stable in the gap.", "Counting from the valence-band top, the study from r²SCAN's energies, in the same gap, has (+3/+2) at 1.24 eV; (+2/+1) at 2.00 eV; (+1/0) at 3.31 eV.", "At a charge of +3, it has 7 O at 1.89 to 2.22 Å, where Y had 7 O at 2.23 to 2.43 Å. At a charge of +2, with one unpaired electron and 88% of the atoms' spin on one Mo, it has 7 O at 1.96 to 2.26 Å, where Y had 7 O at 2.23 to 2.43 Å. At a charge of +1, with two unpaired electrons and 88% of the atoms' spin on one Mo, it has 7 O at 2.02 to 2.31 Å, where Y had 7 O at 2.23 to 2.43 Å. At a charge of 0, with three unpaired electrons and 81% of the atoms' spin on one Mo, it has 6 O at 2.02 to 2.16 Å, where Y had 7 O at 2.23 to 2.43 Å (of which 1 O is now 3.16 Å away), and lies 0.4 Å off the site.", "At a charge of +3, HSE06 leaves a force of 1.0 eV/Å, net of any in the perfect cell, on an atom, so that state might gain up to some tenths of an eV by relaxing.", "The remaining notes are on the crystal's structure and ground state.", "The crystal lies 7 meV per atom above another structure of this formula, one built by analogy with a form of Sm₂Mo₃O₁₂, in space group C2/c."], "on_the_method": {"known_error": "This sort of defect wasn't checked systematically, but donors' levels deeper than 0.1 eV were 0.3 eV from measured ones on average, and anion vacancies' 0.5 eV."}}, "run_times": {"this_property": ["Our DFT code, r²SCAN single point (68 atoms, 3×3×3 k-mesh): 26 s on 16 vCPUs (AMD EPYC).", "Our DFT code, HSE06 single point with band energies (68 atoms, 4 k-points, bands at 2 k-points): 5.6 min on 32 vCPUs (AMD EPYC).", "Our DFT code, r²SCAN single point with band energies (68 atoms, 3×3×3 k-mesh, bands at 4 k-points): 28 s on 16 vCPUs (AMD EPYC).", "Our DFT code, r²SCAN DFPT Γ-point phonons, permittivity and Born charges with their ground state (68 atoms, 3×3×3 k-mesh, further k-points of its own for the field's response): 20 min on 16 vCPUs (AMD EPYC).", "pydefect, finite-size charge corrections, 27 runs: 2 to 3 s each on 4 vCPUs, summing to 60 s.", "Its runs, timed or not, include those on the perfect crystal, and the semilocal search for the defect's structures."]}}